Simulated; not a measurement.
{"formula": "BaPt2Zn3", "space_group": "P6/mmm", "property": "optical response and colour of a metal", "method": {"name": "r²SCAN", "program": "dft", "known_error": "In our tests on 21 metals, its reflectance near 633 nm missed the measured one by 4 percentage points in the median, but by 19 to 28 in copper, TiN and AuAl₂, and in an earlier test by 38 in VN."}, "notes": ["The spectrum is that of independent particles, without local fields or spin–orbit coupling. The free electrons' damping isn't calculated, but taken as 0.1 eV. The transitions between bands are smeared by 0.1 eV, and their lifetimes, which would smooth peaks and dips, are left out.", "A reflectance is a flat surface's at normal incidence, and the colour is that of its mirror reflection in daylight. They and ε are means over polarisations. The film is free-standing and has that mean ε, and the sunlight is AM1.5G. The sphere is far smaller than the wavelength, and a value for a range is a mean over photon energy.", "The lowest plasmon is taken as the first energy at which ε₁ rises through zero with an ε₂ under 2, or under 5 if that zero is sharp. The strongest peak of energy loss can lie far higher. Over 8 eV ε₁ often grazes zero, so the plasmon can be many eV wide, and another zero could have counted. Its energy hasn't been tested against measurement."], "caution": "The crystal's structure or ground state is in some doubt; see the notes after the results.", "values": {"unscreened_plasma_energy_of_free_electrons_eV": 5.55, "least_unscreened_plasma_energy_over_polarisations_eV": 4.32, "polarisation_of_plasmon_and_onset": "along c", "lowest_plasmon_eV": 10.05, "interband_onset_eV": null, "reflectance_percent": {"450 nm": 42, "550 nm": 55, "633 nm": 65, "650 nm": 66}, "permittivity_at_633_nm": {"ε1": -9.1, "ε2": 9.0}, "interband_ε2": {"0.5 eV": 53, "0.75 eV": 32, "1 eV": 26, "1.25 eV": 18, "1.5 eV": 13, "2 eV": 8.1, "3 eV": 6.6, "5 eV": 5.5}, "plasmonic_quality_−ε1/ε2_at_633_nm": 1.0, "colour_CIELAB": {"L*": 80, "a*": 3, "b*": 14, "C*": 15}, "sunlight_absorbed_by_an_opaque_piece_percent": 34, "daylight_through_a_10_nm_film_percent": 48, "width_of_hyperbolic_range_eV": 0.0, "absorption_of_a_small_sphere_in_water_um2_per_um3": {"400 to 700 nm": 29, "700 to 1350 nm": 4.9}, "mean_interband_ε2_from_800_to_2500_nm": 26}, "structure": {"cell": {"a": 5.854, "c": 3.953}, "sites": [["Ba", "1a", 0, 0, 0], ["Pt", "2c", "1/3", "2/3", 0], ["Zn", "3g", 0.5, 0, 0.5]], "relaxed_in": "r²SCAN", "starting_structure": "a calculated one from the Alexandria database"}, "ground_state": {"method": "r²SCAN", "program": "dft", "energy_above_hull_meV_per_atom": 66, "magnetic_order": "none"}, "notes_on_the_results": {"notes": ["The free electrons' plasma energy is 5.55 eV (4.3 across c and 7.4 along c). The plasmon is given for light polarised along c, where the crystal conducts best. That polarisation's ε₁ first rises through zero at 6.73 eV, but with an ε₂ of 2.5 that is too damped to count as a plasmon. With such a loss a zero counts only if its width is under a fifth of its energy, and this one's width is 4.19 eV. The lowest zero that is sharp, or has little loss, is the plasmon at 10.05 eV.", "Up to 8 eV, the mean ε₂ of the transitions between bands has a local peak of 8.3 at 3.9 eV. For light polarised along c, the ε₂ of the transitions between bands is already over 1 at 0.3 eV, the lowest energy that is looked at, so no onset is given. A clear window, in which it stays under 1 just above the plasmon, is looked for only where the plasmon lies under 5 eV.", "At 633 nm, by axis, ε is −5.5 + 9.6i across c and −16 + 7.7i along c. Depending on the polarisation, it reflects 57% across c and 82% along c, a contrast of 25 points.", "Between 0.5 and 5 eV, a small sphere of it in water absorbs with its most prominent peak at 2.72 eV, where its cross-section for each volume is 40 μm² per μm³ and ε is −3.8 + 5.0i for the polarisation that absorbs most. By 5 eV that cross-section has risen further, to 78. The sphere's plasmon needs ε₁ near −3.5 and a small ε₂.", "From 2.44 eV to 4.09 eV, ε₁ is negative for one polarisation and positive for another, and that is the widest of several such stretches. But to count as hyperbolic it has to be larger in size than ε₂ in both, and no such range is 0.05 eV wide. Within that stretch it comes nearest at 3.61 eV, where ε is 2.4 + 7.8i across c and −2.7 + 8.7i along c.", "The remaining notes are on the crystal's structure and ground state.", "The crystal lies 66 meV per atom above another structure of this formula, one from our own calculations in space group Pnma."]}, "run_times": {"this_property": ["r²SCAN single point with independent-particle optics (6 atoms, 704 k-points, 92 bands, k·p interpolation between the k-points): 1.7 min on 4 vCPUs (Intel Xeon)."]}}